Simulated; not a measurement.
{"formula": "W3O7F", "space_group": "Cmmm", "property": "electric field gradients and quadrupole couplings", "method": {"name": "r²SCAN+U (U = 3 eV on W)", "program": "dft", "known_error": "In our tests on 74 crystals, none a known magnet or with a U, 83 quadrupole couplings lay typically 10% from the measured ones, but small ones can be far off, and in four salts with nearly degenerate d orbitals Fe's Mössbauer splittings were mostly 1.6 to 3 times too large."}, "notes": ["The gradients are for atoms at rest. Vzz is the tensor's principal value of largest size. A coupling is the size of eQVzz/h, for the isotope's tabulated quadrupole moment Q (Stone, IAEA, INDC(NDS)-0833, 2021). A site's number counts its element's sites in the structure's order.", "Spin–orbit coupling is left out, which can move the gradients at and beside W. In our tests it moved some heavy elements' by next to nothing, and Bi's in Bi₂Se₃ by over half.", "We haven't compared a gradient at W1 and W2 with measurement, so the known error doesn't cover it.", "The remaining notes are on the crystal's structure and ground state.", "The magnetic orders were compared without spin–orbit coupling, which is strong on W, and can change which is lowest.", "r²SCAN+U can choose the wrong magnetic order, or give one to a crystal that really has none.", "A U can give moments to a compound with one d electron that really has none, as it does the metal SrVO₃, and VO₂, whose ions really pair."], "caution": "Some of these results are doubtful; see the notes after them.", "structure": {"cell": {"a": 6.247, "b": 10.881, "c": 3.794}, "sites": [["W", "2a", 0, 0, 0], ["W", "4i", 0, 0.3036, 0], ["O", "2d", 0, 0, 0.5], ["O", "4j", 0, 0.3084, 0.5], ["O", "8p", 0.1893, 0.1503, 0], ["F", "2b", 0.5, 0, 0]], "relaxed_in": "r²SCAN+U (U = 3 eV on W)", "starting_structure": "a calculated one from the Materials Project"}, "values": {"sites": {"W1": {"Vzz_1e21_V_per_m2": 30.1, "asymmetry": 0.64}, "W2": {"Vzz_1e21_V_per_m2": -55.8, "asymmetry": 0.78}, "O1": {"Vzz_1e21_V_per_m2": -2.12, "asymmetry": 0.01, "Vzz_axis": "at 90° to its shortest bond (to W)", "isotope": "17O", "quadrupole_coupling_size_MHz": 1.31, "highest_NQR_line_MHz": 0.393}, "O2": {"Vzz_1e21_V_per_m2": 1.54, "asymmetry": 0.82, "Vzz_axis": "along c (towards a neighbouring W)", "isotope": "17O", "quadrupole_coupling_size_MHz": 0.953, "highest_NQR_line_MHz": 0.259}, "O3": {"Vzz_1e21_V_per_m2": -6.35, "asymmetry": 0.2, "Vzz_axis": "along c", "isotope": "17O", "quadrupole_coupling_size_MHz": 3.93, "highest_NQR_line_MHz": 1.17}, "F": {"Vzz_1e21_V_per_m2": 15.7, "asymmetry": 0.03}}}, "ground_state": {"method": "r²SCAN+U", "program": "dft", "energy_above_hull_meV_per_atom": 11, "magnetic_order": "antiferromagnetic", "kind_of_order_is_decided_in_this_method": false}, "notes_on_the_results": {"notes": ["At O2, a coarser mesh of k-points changes the gradient by 14%.", "By Löwdin's projections, O1's p orbital along the axis of Vzz holds 1.67 electrons, and the two across it 1.62 each on average; O2's p orbital along the axis of Vzz holds 1.60 electrons, and the two across it 1.64 each on average; O3's p orbital along the axis of Vzz holds 1.75 electrons, and the two across it 1.60 each on average. These counts move charge from anions to cations, so they compare only between sites with like neighbours, and to about 0.03 electron. In our tests an imbalance of under 0.2 electron followed the gradient poorly.", "At W1, W2 and F, a coarser mesh of k-points may change the gradient by up to a quarter, or by 0.04 × 10²¹ V/m² where it is small.", "The gradients are those of the magnetic state, whose order, uneven filling of the orbitals or slight distortion can give a site a gradient or an asymmetry that the structure's symmetry forbids. Where it makes a site's atoms differ, the largest is given. Vzz runs from −6.35 to −6.04 at O3. An NQR line leaves out the hyperfine field of that order, which would split it.", "Where the asymmetry is near 1, Vzz's sign and axis say little.", "The remaining notes are on the crystal's structure and ground state.", "The magnetic order is undecided, since the lowest states are too close to rank with confidence.", "The electrons with a U may settle in several states, and this is the lowest that a search found in this cell.", "A U works against bonds between atoms of Mo or W, and favours moments in their place. In this crystal, atoms of Mo or W have moments, and their polyhedra share edges or faces. Not all such neighbours really bond. But if these do, their moments, their couplings and the gap may be false, and a form with shorter bonds may be more stable. An oxide may also seem much more stable than it is: of 36 with such moments, the U lowered the energy above the hull in 28, and by over 100 meV per atom in 11.", "The crystal comes out as a metal with its U, which suits insulators: a U favours moments, and an order of charges or orbitals that would open a gap can be missed."]}, "run_times": {"this_property": ["r²SCAN+U single point with electric field gradients, 2 runs (22 atoms, spin-polarised): 27 s (336 k-points) and 2.1 min (720 k-points) on 16 vCPUs.", "r²SCAN+U single point (22 atoms, 352 k-points, spin-polarised): 61 s on 16 vCPUs (Intel Xeon).", "Together these used 57 vCPU-minutes."]}}